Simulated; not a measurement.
{"formula": "La2Pt3AlGe4", "space_group": "P-4m2", "property": "plasma frequency and Fermi velocity", "method": {"name": "r²SCAN", "program": "The DFT code and BoltzTraP2 26.3.1", "known_error": "In our tests on 28 metals, its plasma frequencies missed the measured ones by 13% in the median and were mostly too high, most of all in the magnets Fe and FeSn, at 1.7 and 2.6 times the measured."}, "notes": ["BoltzTraP2 interpolated the bands from 660 irreducible k-points. The sums over the Fermi surface are at 300 K, without spin–orbit coupling. The plasma frequency is Drude's, unscreened. All electrons are taken to have one mean free path λ, which isn't calculated. Correlations that make electrons heavier are left out."], "values": {"plasma_frequency_eV": 4.49, "rms_fermi_velocity_1e5_m_per_s": 6.73, "resistivity_times_mean_free_path_1e-16_ohm_m2": 17.6, "lowest_plasma_frequency_eV": 3.04, "highest_plasma_frequency_eV": 5.06, "resistivity_times_mean_free_path_along_best_axis_1e-16_ohm_m2": 14.3, "resistivity_times_mean_free_path_along_worst_axis_1e-16_ohm_m2": 32.4}, "structure": {"cell": {"a": 4.312, "c": 10.526}, "sites": [["La", "2g", 0, 0.5, 0.2564], ["Pt", "1a", 0, 0, 0], ["Pt", "2g", 0, 0.5, 0.6227], ["Al", "1b", 0.5, 0.5, 0], ["Ge", "1c", 0.5, 0.5, 0.5], ["Ge", "1d", 0, 0, 0.5], ["Ge", "2g", 0, 0.5, 0.8595]], "relaxed_in": "r²SCAN", "starting_structure": "a calculated one from the Alexandria database"}, "ground_state": {"method": "r²SCAN", "program": "dft", "energy_above_hull_meV_per_atom": 59, "magnetic_order": "none"}, "notes_on_the_results": {"notes": ["The plasma frequency is 5.06 eV in the ab plane and 3.04 along c, with a root mean square of 4.49. On their own k-mesh, these sums have 0.33 states per eV and atom at the Fermi level.", "The resistivity times λ is 14.3 × 10⁻¹⁶ Ω m² in the ab plane and 32.4 along c, with a harmonic mean of 17.6."]}, "run_times": {"this_property": ["r²SCAN single point with band energies (10 atoms, 256 k-points, bands at 50 k-points): 29 s on 4 vCPUs (AMD EPYC).", "r²SCAN single point with band energies, 6 runs (10 atoms, 256 k-points): from 11 s (bands at 115 k-points) to 52 s (bands at 320 k-points) on 16 vCPUs, summing to 2.6 min.", "BoltzTraP2, band interpolation and Boltzmann transport, 4 runs (10 atoms, 5 bands): from 5 s (50 irreducible k-points) to 9 s (660 irreducible k-points) on 4 vCPUs (AMD EPYC), summing to 25 s.", "Together these used 45 vCPU-minutes."]}}